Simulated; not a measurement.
{"formula": "BaPt2Si2", "space_group": "Fddd", "property": "plasma frequency and Fermi velocity", "method": {"name": "r²SCAN", "program": "The DFT code and BoltzTraP2 26.3.1", "known_error": "In our tests on 28 metals, its plasma frequencies missed the measured ones by 13% in the median and were mostly too high, most of all in the magnets Fe and FeSn, at 1.7 and 2.6 times the measured."}, "notes": ["BoltzTraP2 interpolated the bands from 1166 irreducible k-points. The sums over the Fermi surface are at 300 K, without spin–orbit coupling. The plasma frequency is Drude's, unscreened. All electrons are taken to have one mean free path λ, which isn't calculated. Correlations that make electrons heavier are left out."], "caution": "The crystal's structure or ground state is in some doubt; see the notes after the results.", "structure": {"origin_choice": 2, "cell": {"a": 6.933, "b": 11.048, "c": 11.443}, "sites": [["Ba", "8a", 0.125, 0.125, 0.125], ["Pt", "16f", 0.125, 0.4909, 0.125], ["Si", "16g", 0.125, 0.125, 0.4557]], "relaxed_in": "r²SCAN", "starting_structure": "a calculated one from the Open Quantum Materials Database"}, "values": {"plasma_frequency_eV": 3.78, "rms_fermi_velocity_1e5_m_per_s": 5.05, "resistivity_times_mean_free_path_1e-16_ohm_m2": 18.7, "lowest_plasma_frequency_eV": 3.21, "highest_plasma_frequency_eV": 4.3, "resistivity_times_mean_free_path_along_best_axis_1e-16_ohm_m2": 16.0, "resistivity_times_mean_free_path_along_worst_axis_1e-16_ohm_m2": 24.0}, "ground_state": {"method": "r²SCAN", "program": "dft", "energy_above_hull_meV_per_atom": 81, "magnetic_order": "none"}, "notes_on_the_results": {"notes": ["The plasma frequency is 4.30 eV along c, 3.75 along a and 3.21 along b, with a root mean square of 3.78. On their own k-mesh, these sums have 0.47 states per eV and atom at the Fermi level.", "The resistivity times λ is 16.0 × 10⁻¹⁶ Ω m² along c, 17.7 along a and 24.0 along b, with a harmonic mean of 18.7.", "The remaining notes are on the crystal's structure and ground state.", "The crystal lies 81 meV per atom above another structure of this formula, one built by analogy with a form of BaRu₂Ge₂, in space group C2/c."]}, "run_times": {"this_property": ["r²SCAN single point with band energies, 7 runs (10 atoms, 6×6×6 k-mesh): from 9 s (bands at 64 k-points) to 30 s (bands at 1,166 k-points) on 16 vCPUs (AMD EPYC), summing to 2.1 min.", "BoltzTraP2, band interpolation and Boltzmann transport, 4 runs (10 atoms): from 6 s (4 bands, 64 irreducible k-points) to 11 s (5 bands, 1,166 irreducible k-points) on 4 vCPUs (AMD EPYC), summing to 32 s.", "Together these used 36 vCPU-minutes."]}}